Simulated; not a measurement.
{"formula": "Ag7Se", "space_group": "Fm-3m", "property": "Bader charges", "method": {"name": "r²SCAN, with Bader's analysis of the density", "program": "our DFT code", "known_error": "In our tests on over 100 crystals, our DFT code's and VASP's mean charges of an element differed by 0.01 e in the median, and by about 0.3 e at most, in perchlorates, where our DFT code's match a calculation with all the electrons."}, "notes": ["Sites are numbered by element in the order of the structure's list, and are given only where an element's atoms differ by 0.05 e or more.", "A Bader charge is not an oxidation state: in a salt it's usually smaller, and in an alloy it also counts how the atoms share the space.", "Our own script averages the atoms' charges, and gives any maximum of the density on a bond between two like atoms of a non-metal or metalloid to those atoms.", "Electrons between the atoms, as in an electride, count as an atom's unless the density has a maximum there."], "structure": {"cell": {"a": 8.297}, "sites": [["Ag", "4a", 0, 0, 0], ["Ag", "24d", 0, 0.25, 0.25], ["Se", "4b", 0.5, 0.5, 0.5]], "relaxed_in": "r²SCAN", "starting_structure": "a calculated one from the Alexandria database"}, "values": {"mean_charges_e": {"Ag": 0.06, "Se": -0.42}, "charges_of_unlike_sites_e": {"Ag1": -0.06, "Ag2": 0.08}, "mean_basin_volumes_Å3": {"Ag": 17.5, "Se": 20.2}}, "ground_state": {"method": "r²SCAN", "program": "our DFT code", "energy_above_hull_meV_per_atom": 97, "magnetic_order": "none"}, "run_times": {"this_property": ["Our DFT code, r²SCAN single point with Bader charges (8 atoms, 9×9×9 k-mesh): 14 s on 4 vCPUs (AMD EPYC)."]}}